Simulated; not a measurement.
{"formula": "VCr3Mn2", "space_group": "Cm", "property": "relaxed structure and formation energy", "method": {"name": "r²SCAN", "program": "dft", "known_error": "On magnetic metals in our tests, it missed measured formation enthalpies by 0.08 eV per atom and volumes by 2% on average. Its competing phases and elements may have used any of our builds. Put on one zero, their energies agreed within 0.13 meV per atom in nine of ten, but about one magnetic run in fifty ended in another state."}, "notes": ["A learned potential took the relaxation's first steps, and DFT finished it. No distortion of lower symmetry was looked for, except any that an order of spins or orbitals brings, so the crystal may be unstable against one.", "The hull is built from a list of measured and predicted phases of these elements, in the same method. Most of those were relaxed by a learned potential and then loosely by DFT, which in a few left the potential's cell as it was.", "In our tests the cohesive energies of 22 transition metals missed by 0.4 eV per atom on average, and a compound carries its elements' errors in proportion.", "The states at the Fermi level are averaged over about 0.1 eV.", "A label such as Cr1 counts that element's sites, in the structure's order.", "The formation energy is relative to bcc V, antiferromagnetic bcc Cr and antiferromagnetic δ-Mn (lower in r²SCAN than its usual form).", "Our list of phases has no other structure of this formula, so none was compared.", "r²SCAN puts the magnetic metals Cr, Fe and Co too low in energy beside many of their compounds, so one that has been made can seem unstable, most of all where that element is among its competing phases. In our tests, the formation energies of CoSb, Co₂P, Zr₂Co, HfCo₂, FeGe, FeSi and Cr₃Si lay about 0.1 to 0.2 eV per atom above measured ones, but those of Pt's alloys with Cr or Fe (CrPt₃, FePt, FePt₃ and Fe₃Pt) lay about as far below.", "r²SCAN can give a metal moments that are too large, or that the real one lacks, and can choose the wrong order.", "r²SCAN's large moments on Cr or Mn made several metals' volumes over 5% too large in our tests."], "structure": {"cell": {"a": 9.036, "b": 4.224, "c": 5.2, "beta": 125.55}, "sites": [["V", "2a", 0, 0, 0], ["Cr", "2a", 0.0007, 0, 0.5005], ["Cr", "2a", 0.3338, 0, 0.9974], ["Cr", "2a", 0.3327, 0, 0.4946], ["Mn", "2a", 0.6649, 0, 0.9997], ["Mn", "2a", 0.6685, 0, 0.5032]], "relaxed_in": "r²SCAN", "before_relaxation": {"source": "a calculated one from the Alexandria database", "space_group": "Cm", "cell": {"a": 8.549, "b": 3.999, "c": 4.979, "beta": 125.48}, "sites": [["V", "2a", 0, 0, 0], ["Cr", "2a", 0.003, 0, 0.502], ["Cr", "2a", 0.332, 0, 0.9977], ["Cr", "2a", 0.3369, 0, 0.4969], ["Mn", "2a", 0.6667, 0, 0.9973], ["Mn", "2a", 0.6697, 0, 0.5007]]}}, "values": {"formation_energy_eV_per_atom": -0.01, "energy_above_hull_meV_per_atom": 71, "cohesive_energy_eV_per_atom": 3.61, "band_gap_eV": 0.0, "states_at_fermi_level_per_eV_per_atom": 0.79, "unenhanced_sommerfeld_coefficient_mJ_per_K2_per_mol_of_atoms": 1.85, "density_g_per_cm3": 6.51, "volume_Å3_per_atom": 13.46, "magnetic_order": "antiferromagnetic", "kind_of_order_is_decided_in_this_method": true, "net_moment_μB_per_formula_unit": 0.0, "dimensions_of_bonding": 3, "is_polar": true, "nearest_neighbours_Å": {"V–Cr": 2.58, "V–Mn": 2.58, "Cr–Cr": 2.59}, "neighbours": {"V": "6 Mn (3 at 2.58 to 2.59 and 3 at 3.00 to 3.03 Å) and 8 Cr (5 at 2.58 to 2.60 and 3 at 3.01 to 3.02 Å)", "Cr1": "6 Cr (3 at 2.59, 2 at 3.00 and 1 at 3.02 Å), 6 Mn (3 at 2.60 to 2.61 and 3 at 2.99 to 3.01 Å) and 2 V at 2.60 Å", "Cr2": "5 Cr (2 at 2.59, 1 at 2.61 and 2 at 3.00 Å), 3 V (2 at 2.59 and 1 at 3.02 Å) and 6 Mn (3 at 2.61, 2 at 2.97 and 1 at 2.99 Å)", "Cr3": "3 V (1 at 2.58 and 2 at 3.01 Å), 5 Cr (3 at 2.59, 1 at 2.61 and 1 at 3.02 Å) and 6 Mn (3 at 2.60, 2 at 2.97 and 1 at 3.01 Å)", "Mn1": "3 V (2 at 2.59 and 1 at 3.03 Å), 9 Cr (4 at 2.60 to 2.61 and 5 at 2.97 to 2.99 Å) and 2 Mn at 2.60 Å", "Mn2": "3 V (1 at 2.58 and 2 at 3.00 Å), 9 Cr (5 at 2.60 to 2.61 and 4 at 2.97 to 3.01 Å) and 2 Mn at 2.60 Å"}, "lowest_mixture_of_other_formulas": [{"formula": "VMn2", "space_group": "I4/mmm", "share_of_atoms": 0.5, "formation_energy_eV_per_atom": -0.161, "structure_is_by_analogy": true}, {"formula": "Cr", "share_of_atoms": 0.5}], "energy_above_that_mixture_meV_per_atom": 71}, "run_times": {"relaxation_and_ground_state": ["The learned potential PET-OMat, first guess at the structure, which DFT may not use (6 atoms): 9 s on 4 vCPUs (Intel Xeon).", "r²SCAN single point, 4 runs (6 atoms, spin-polarised): from 84 s (135 k-points) to 9.2 min (420 k-points, light settings) on 4 vCPUs (AMD EPYC), summing to 19 min.", "r²SCAN relaxation, 7 runs (spin-polarised): from 15 s (12 atoms, 240 k-points, 3 steps) to 92 s (6 atoms, 480 k-points, 24 steps) on 16 vCPUs (AMD EPYC), summing to 5.2 min.", "r²SCAN single point, 33 runs (6 atoms, light settings): from 14 s (420 k-points, spin-polarised) to 38 s (400 k-points, spin-polarised) on 4 vCPUs (AMD EPYC), summing to 14 min.", "r²SCAN single point, 28 runs (spin-polarised): from 12 s to 52 s (both of those: 12 atoms, 240 k-points, light settings) on 16 vCPUs (AMD EPYC), summing to 12 min.", "r²SCAN single point with band energies (12 atoms, 540 k-points, bands at 366 k-points, spin-polarised): 73 s on 16 vCPUs (AMD EPYC).", "Together these used 7.0 vCPU-hours."]}}